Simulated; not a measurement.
{"fragment": "Al(EtCp)I", "formula": "AlC7H9I", "abbreviations": {"EtCp": "ethylcyclopentadienyl, C7H9"}, "face": "CoAl(110)", "about": "Part of a network of reactions for the thermal atomic layer deposition of CoAl on itself. The slab was cut from the crystal at rev-vdW-DF2's lattice (a = 2.839 Å), and is 6.2 Å thick, with its lowest 50% of atoms held and Al and Co outermost. It's the face that NiAl and RhAl have lowest in rev-vdW-DF2, and its surface energy is 5% above that of CoAl's own lowest, (210), at the middle of the film's range of chemical potentials. In rev-vdW-DF2's tests of this slab with Cl, CO and an adatom, a finer k-mesh than the energies' moved an energy of adsorption by up to 0.02 eV (0.8%), a wider cell (where the site was the same) by 0.006 eV (0.3%), and more held layers by 0.04 eV (1.9%), where the percentages are of those energies' mean size. The clean slab has no moment in rev-vdW-DF2, but r²SCAN+rVV10 has a magnetic state that is 41 meV an atom lower, which isn't used.", "method": "Plane-wave PAW DFT. rev-vdW-DF2 made the structures and vibrations, from starts that learned potentials proposed, and r²SCAN+rVV10, optB88-vdW and RPBE are single points on those structures. optB88-vdW is close kin to rev-vdW-DF2, so their agreement shows little, and RPBE has no dispersion, so it binds large fragments too weakly. A star marks what is adsorbed. Each fragment is alone in its cell on a clean face, where a film that grows is crowded and rough. Energies are electronic, with no zero-point energy unless they say so. The slab is Al32Co32, with its lowest 32 atoms held, in a cell of 0.91 nm² by 25 Å, with a dipole correction. Its k-mesh is 2×2 shifted for structures and 3×3 shifted for energies, which are extrapolated from a Gaussian smearing of 0.2 eV. Each energy had a search for lower electronic states. rev-vdW-DF2's also tested for a magnet, and the other methods have spin only where it found one. Free molecules and solids were relaxed in rev-vdW-DF2 too, in cells and meshes of their own, and each method has one cutoff for them and the slab. Atoms count as bonded within 1.22 times the sum of their covalent radii plus 0.1 Å, and hollows of different stacking aren't told apart. Wavenumbers are with the slab held still, so by the reduced mass the stretch of a bond to one of its atoms is too low, by up to about half where that atom is much the lighter.", "search": "The learned potential PET-MAD relaxed 112 starts, which were made by docking it at random sites. It then tried 96 changes to the lowest. Another learned potential relaxed 144 more starts. DFT relaxed 3 of the proposed structures.", "known_errors": ["Against 9 binding energies of H, O and small molecules on Ru, Rh and Ir, derived from measurements, the mean absolute error was 0.33 eV (29% of the mean size) in rev-vdW-DF2, 0.49 (43%) in r²SCAN+rVV10, 0.33 (29%) in optB88-vdW and 0.29 (25%) in RPBE. In rev-vdW-DF2, all of them were too strong. RPBE's error is mostly that of NH₃ and two alkanes, which it binds too weakly or not at all. In rev-vdW-DF2, 7 differences between them of over 0.2 eV (0.61 on average) were 25% off, and 100% had the right sign. So rev-vdW-DF2 missed our pass mark (0.2 eV and 25%, with differences under 50% off and 85% right in sign). Trends between faces are barely tested. No measured case had a halogen, a precursor or a large ligand, or was on Mo or a compound.", "In all 26 whole reactions that were checked against tabulated enthalpies (of metal halides, carbonyls and RuO₄), all four methods put the way from the gaseous precursor to the film too far uphill, by a mean 1.6 to 1.9 eV a molecule (47% to 57% of the mean size). Their spread doesn't show this error, and how it's shared among the steps is unknown.", "A random 75 early fragments were searched again, about three times as hard and from another seed. In rev-vdW-DF2 that found a state over 0.1 eV lower (3% of a mean formation energy) in 6 of them, by at most 0.8 eV. The larger ones among them had had about 50 to 65 starts on PET-MAD, where later ones have 112."], "first_starts_that_became_something_else_on_PET-MAD": {"Al(EtCp)* + I*": 76}, "formation_energy_eV": {"reaction": "Al(solid) + 7 CH4(g) + HI(g) → Al(EtCp)I* + 10 H2(g)", "rev-vdW-DF2": 2.91, "r²SCAN+rVV10": 3.35, "optB88-vdW": 2.93, "RPBE": 5.77, "range": "2.86 eV, 76% of their mean size (0.44 eV without RPBE)", "signs": "agree"}, "in_rev-vdW-DF2": {"bonded": "Al to 2 Al and 2 Co; C to 1 Co (×2); C to 1 Al and 1 Co (×2); C to 1 Al", "bonds_to_the_slab_Å": {"Al1–Co(s)": [2.42, 2.42], "Al1–Al(s)": [2.53, 2.89], "C9–Co(s)": [2.12], "C10–Co(s)": [2.09], "C10–Al(s)": [2.48], "C12–Co(s)": [2.08], "C12–Al(s)": [2.49], "C14–Co(s)": [2.08], "C16–Al(s)": [2.29]}, "own_bonds_Å": {"C2–C6": 1.54, "C6–C9": 1.52, "C9–C10": 1.45, "C10–C12": 1.5, "C12–C14": 1.45, "Al1–C16": 2.2, "C9–C16": 1.52, "C14–C16": 1.52, "Al1–I18": 2.54}, "bader_charge_e": -0.39, "bader_charges_e": {"Al1": 1.7, "C2": 0.02, "C6": 0.04, "C9": -0.15, "C10": -0.26, "C12": -0.25, "C14": -0.2, "C16": -0.7, "I18": -0.73}, "work_function_eV": {"clean": 5.0, "with_it": 4.64}, "d_band_centre_of_the_bonded_atoms_when_clean_eV": -0.72, "largest_move_of_a_slab_atom_Å": 0.17, "wavenumbers_cm-1": "19 32 69 90 100 119 141 156 180 198 223 254 322 352 392 416 442 545 576 612 719 773 805 838 847 904 927 936 949 955 1013 1026 1033 1095 1163 1166 1242 1260 1291 1296 1331 1358 1415 1441 1448 2875 2876 2931 2944 3010 3014 3017 3026 3037", "poses_and_their_eV_above_it_on_the_structures_mesh": [["Al to 2 Al and 2 Co; C to 1 Co (×2); C to 1 Al and 1 Co (×2); C to 1 Al", 0.0], ["Al to 2 Al and 2 Co; C to 1 Co (×2); C to 1 Al and 1 Co (×2); I to 1 Al and 1 Co", 0.33], ["Al to 2 Al and 2 Co; C to 1 Co; C to 1 Al and 2 Co; H to 1 Co; I to 2 Al and 2 Co", 0.47]], "structure_Å": "Al1 0.00 0.00 1.73; C2 1.13 -3.46 4.31; H3 0.49 -4.16 4.86; H4 2.18 -3.70 4.55; H5 0.92 -2.45 4.68; C6 0.87 -3.59 2.80; H7 -0.18 -3.32 2.60; H8 0.98 -4.65 2.50; C9 1.82 -2.74 1.96; C10 3.21 -3.13 1.83; H11 3.57 -4.04 2.33; C12 4.06 -1.90 1.81; H13 5.03 -1.91 2.31; C14 3.18 -0.76 1.87; H15 3.53 0.16 2.37; C16 1.77 -1.23 2.17; H17 1.53 -1.00 3.23; I18 -0.98 0.68 3.98; Al(s) -1.87 1.33 -0.04; Al(s) 1.44 -1.01 -0.09; Co(s) 0.60 1.33 -0.20; Co(s) -1.05 -1.00 -0.20; Co(s) 2.26 -3.32 -0.03; Al(s) 4.76 -3.36 -0.08; Co(s) 3.89 -1.02 -0.06"}, "notes_on_the_results": {"doubts": ["It has a ring that lies on the slab, and holds its Al by only one carbon, so it's well on the way to splitting."]}, "run_times": ["a search for a fragment's poses with the learned potential PET-MAD (82 atoms): 700 s on 16 vCPUs (AMD EPYC).", "relaxations with a learned potential, and not DFT (82 atoms): 28 s on one shared H100.", "rev-vdW-DF2 relaxation of a slab, 4 runs (64 to 82 atoms): 17 to 104 s each on 16 vCPUs (AMD EPYC).", "rev-vdW-DF2 single point on a slab, with a search for lower electronic states, 3 runs (64 to 82 atoms): 11 to 372 s each on 16 vCPUs (AMD EPYC).", "r²SCAN+rVV10 single point on a slab, with a search for lower electronic states, 2 runs (64 to 82 atoms): 66 to 306 s each on 16 vCPUs (AMD EPYC, Intel Xeon).", "optB88-vdW single point on a slab, with a search for lower electronic states, 2 runs (64 to 82 atoms): 23 to 109 s each on 16 vCPUs (AMD EPYC, Intel Xeon).", "RPBE single point on a slab, with a search for lower electronic states, 2 runs (64 to 82 atoms): 18 to 37 s each on 16 vCPUs (AMD EPYC).", "rev-vdW-DF2 force constants of an adsorbate by finite differences in the DFT code, 3 runs (82 atoms): 322 to 855 s each on 16 vCPUs (AMD EPYC, Intel Xeon)."]}